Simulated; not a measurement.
{"formula": "BaSr3Ti4O12", "space_group": "P4/mmm", "property": "Raman spectrum", "method": {"name": "harmonic modes at Γ, from force constants, Born charges and Raman tensors by perturbation theory in r²SCAN, with Placzek's formula for a powder's areas at 532 nm and 300 K, off resonance", "program": "The DFT code, with our own scripts for the modes, their symmetries and their areas", "known_error": "In our tests on 40 insulators, half of 110 measured Raman lines were met within 1.4%, and nine in ten within 7%; none of those crystals had an imaginary mode at Γ."}, "notes": ["Strongest means of largest area. Widths aren't calculated, and a narrow line may stand taller.", "A mode whose frequency is imaginary or zero has no Raman strength.", "Only a few kinds of bond are examined in naming a mode's motion, so it may also stretch others.", "A negative frequency is an imaginary one.", "The remaining notes are on the crystal's structure and ground state.", "The gap in r²SCAN is typically 20 to 30% too narrow, by our tests."], "caution": "Some of these results are doubtful; see the notes after them.", "structure": {"cell": {"a": 3.929, "c": 15.716}, "sites": [["Ba", "1a", 0, 0, 0], ["Sr", "1b", 0, 0, 0.5], ["Sr", "2g", 0, 0, 0.2524], ["Ti", "2h", 0.5, 0.5, 0.1288], ["Ti", "2h", 0.5, 0.5, 0.3762], ["O", "1c", 0.5, 0.5, 0], ["O", "1d", 0.5, 0.5, 0.5], ["O", "2h", 0.5, 0.5, 0.2522], ["O", "4i", 0, 0.5, 0.1305], ["O", "4i", 0, 0.5, 0.3762]], "relaxed_in": "r²SCAN", "starting_structure": "a calculated one from the Materials Project"}, "values": {"lines_allowed_by_symmetry": 16, "strongest_line_cm-1": null, "strongest_line_percent_of_area": null, "strongest_line_efficiency_1e-9_per_cm_per_sr": null, "total_efficiency_1e-9_per_cm_per_sr": null, "lines": [{"frequency_cm-1": -93, "symmetry": "Eg", "area_percent_of_strongest": null, "kinetic_energy_and_motion": "Ti 63%, O 30%; stretches Ti–O"}, {"frequency_cm-1": -22, "symmetry": "Eg", "area_percent_of_strongest": null, "kinetic_energy_and_motion": "Ti 83%; stretches Ti–O"}, {"frequency_cm-1": 99, "symmetry": "Eg", "area_percent_of_strongest": null, "kinetic_energy_and_motion": "Sr 67%, O 31%"}, {"frequency_cm-1": 133, "symmetry": "A1g", "area_percent_of_strongest": null, "kinetic_energy_and_motion": "Sr 86%"}, {"frequency_cm-1": 159, "symmetry": "Eg", "area_percent_of_strongest": null, "kinetic_energy_and_motion": "O 46%, Ti 32%, Sr 21%"}, {"frequency_cm-1": 184, "symmetry": "Eg", "area_percent_of_strongest": null, "kinetic_energy_and_motion": "O 81%, Ti 17%"}, {"frequency_cm-1": 221, "symmetry": "A1g", "area_percent_of_strongest": null, "kinetic_energy_and_motion": "Ti 53%, O 35%"}, {"frequency_cm-1": 279, "symmetry": "A1g", "area_percent_of_strongest": null, "kinetic_energy_and_motion": "O 55%, Ti 45%"}, {"frequency_cm-1": 281, "symmetry": "B1g", "area_percent_of_strongest": null, "kinetic_energy_and_motion": "O 100%"}, {"frequency_cm-1": 285, "symmetry": "Eg", "area_percent_of_strongest": null, "kinetic_energy_and_motion": "O 100%"}, {"frequency_cm-1": 306, "symmetry": "B1g", "area_percent_of_strongest": null, "kinetic_energy_and_motion": "O 100%"}, {"frequency_cm-1": 482, "symmetry": "Eg", "area_percent_of_strongest": null, "kinetic_energy_and_motion": "O 99%; stretches Ti–O"}, {"frequency_cm-1": 500, "symmetry": "A1g", "area_percent_of_strongest": null, "kinetic_energy_and_motion": "O 70%, Ti 30%"}, {"frequency_cm-1": 506, "symmetry": "Eg", "area_percent_of_strongest": null, "kinetic_energy_and_motion": "O 99%; stretches Ti–O"}, {"frequency_cm-1": 546, "symmetry": "A1g", "area_percent_of_strongest": null, "kinetic_energy_and_motion": "Ti 55%, O 45%"}, {"frequency_cm-1": 777, "symmetry": "A1g", "area_percent_of_strongest": null, "kinetic_energy_and_motion": "O 86%; stretches Ti–O"}], "optical_modes_by_where_symmetry_allows_them": {"Raman": "6A1g + 2B1g + 8Eg", "infrared": "9A2u + 11Eu", "neither Raman nor infrared": "2B2u"}, "mean_electronic_permittivity": 5.74}, "ground_state": {"method": "r²SCAN", "program": "dft", "energy_above_hull_meV_per_atom": 4, "magnetic_order": "none"}, "notes_on_the_results": {"notes": ["By the unsettled areas, the line of largest area above 50 cm⁻¹, at 482 cm⁻¹ and of symmetry Eg, has an efficiency of 2.60 × 10⁻⁹ per cm and steradian, and 22% of the area of all the lines above 50 cm⁻¹. Together, they have 11.9 × 10⁻⁹ per cm and steradian.", "The line at 777 cm⁻¹ is 91% as strong as the strongest, so a small error could make them change places.", "No strongest line or area counts as a value, since the structure is unstable as calculated.", "With a least direct gap of only 2.45 eV in r²SCAN, the Raman strengths are rough, and in our test a gap of 1.2 eV gave ZnO the wrong strongest line. They grow fast as a gap narrows, so any error in the gap shows in them, and a laser of 2.33 eV that is near the real gap, or above it, gives other strengths, by resonance.", "An imaginary frequency means that in r²SCAN the crystal would distort along that vibration. Moving the atoms along the vibration at 133i cm⁻¹ would lower the space group to P4mm.", "An imaginary mode, A2u at 133i cm⁻¹, isn't Raman-active, and so isn't among the lines.", "Its harmonic spectrum, by frozen waves, has a mode of 133i cm⁻¹ at Γ, so the crystal may distort at 0 K, and all of this is for the undistorted structure."]}, "run_times": {"this_property": ["r²SCAN DFPT Γ-point phonons, permittivity and Born charges with their ground state (20 atoms, 64 k-points, further k-points of its own for the field's response): 61 s on 16 vCPUs (AMD EPYC).", "r²SCAN DFPT Raman tensors and χ⁽²⁾ with their ground state (20 atoms, 72 k-points, further k-points of its own for the field's response): 3.8 min on 16 vCPUs (AMD EPYC).", "Together these used 77 vCPU-minutes."]}}